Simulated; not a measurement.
{"formula": "Ba3MgPt2O9", "space_group": "P-3m1", "property": "orbital make-up of the electronic states", "method": {"name": "r²SCAN, with Löwdin's projections of the states", "program": "our DFT code", "known_error": "In our tests on 61 crystals, our DFT code and VASP agreed within 0.05 eV on a centre and 1 point on a share nine times in ten, but another choice of orbitals often changes a share by 10 to 60% of itself, and typically moves a centre by 0.1 eV, or by 0.3 for an early metal's d and 0.7 for a metal's p."}, "notes": ["Our DFT code projects the states on free atoms' orbitals, made orthogonal by Löwdin's method, and our own script averages over energy, so counts and shares are approximate.", "A shell's centre is the mean energy of the middle 80% of its filled states, over all its element's atoms, and its marks are the means around their 10% and 90% points. Its count includes its share of the bonds, so a formally empty shell has one too.", "What a shell has below the lowest energy that is counted, as in the 2s bands of N, O and F, is left out, so its count can be short.", "Energies are from the Fermi level, and states are counted down to −12 eV, or −17 for Ba 5p. A shell may have gaps between its marks, so its centre is a mean and needn't be a level. Weight in a distant band can pull a mark far out, and the centre too.", "Densities of states are of both spins, and are converged to about 5%, except beside narrow peaks and in dips. Those at the Fermi level are averaged over about 0.1 eV, so beside a steep edge they take in its tail.", "The rest of the states lies in shells that aren't named, such as most elements' outer s, or in no orbital, as between the atoms. Most metals' empty p shells aren't projected on, so their neighbours' counts and shares take in part of that weight.", "The empty d shell of Ba is projected on for the shares, and not for the counts.", "The d shell of Ba is wide enough to take in part of the neighbours' states, so its weight at the Fermi level can be too high.", "These states are calculated without spin–orbit coupling, which would split Ba 5p and Pt 5d.", "The remaining notes are on the crystal's structure and ground state.", "Without a U, r²SCAN can turn an insulating oxide or halide with moments into a metal.", "r²SCAN can give a metal moments that are too large, or that the real one lacks, and can choose the wrong order."], "caution": "The crystal's structure or ground state is in some doubt; see the notes after the results.", "values": {"filled_shells": {"Ba 5p": {"electrons_per_atom": 5.9, "centre_eV": -10.81, "lower_mark_eV": -11.2, "upper_mark_eV": -9.3}, "Pt 5d": {"electrons_per_atom": 7.4, "centre_eV": -4.8, "lower_mark_eV": -7.1, "upper_mark_eV": -0.5}, "O 2p": {"electrons_per_atom": 5.1, "centre_eV": -2.79, "lower_mark_eV": -6.3, "upper_mark_eV": -0.7}}, "states_at_the_fermi_level_per_eV_per_atom": 0.45, "mean_states_per_eV_per_atom_in_ranges_from_the_fermi_level": {"−1.5 to 0 eV": 0.68, "−0.3 to 0 eV": 0.58, "0 to 0.3 eV": 0.44, "0 to 1.5 eV": 0.11}, "shares_at_the_fermi_level_percent": {"O 2p": 58, "Pt 5d": 35, "Ba 5d": 4, "the rest": 3}, "states_at_the_fermi_level_per_eV_per_atom_of_its_element": {"Ba 5d": 0.094, "Pt 5d": 1.18, "O 2p": 0.43}}, "structure": {"cell": {"a": 5.725, "c": 7.015}, "sites": [["Ba", "1a", 0, 0, 0], ["Ba", "2d", "1/3", "2/3", 0.334], ["Mg", "1b", 0, 0, 0.5], ["Pt", "2d", "1/3", "2/3", 0.83], ["O", "3e", 0.5, 0, 0], ["O", "6i", 0.1719, 0.8281, 0.6722]], "relaxed_in": "r²SCAN", "starting_structure": "a calculated one from the Alexandria database"}, "ground_state": {"method": "r²SCAN", "program": "our DFT code", "energy_above_hull_meV_per_atom": 51, "magnetic_order": "ferromagnetic"}, "notes_on_the_results": {"notes": ["Within 1.5 eV of the Fermi level the density of states, per eV and atom and averaged over about 0.1 eV, is highest (0.91) at the lower end of that range. Unaveraged, it is under 0.002, as in a gap or a very light band, from about +0.27 to +0.82 eV.", "The remaining notes are on the crystal's structure and ground state.", "The crystal lies 51 meV per atom above another structure of this formula, one built by analogy with a form of Ba₃MgIr₂O₉, in space group P6_3/mmc.", "The Pt ions lie on a symmetry axis and, by a rough count from the net moment, may have their d level partly filled. Uniform strains that split it led to no clearly lower state, but no run started from a Jahn–Teller distortion that alternates from ion to ion. So r²SCAN could have missed a gap that needs such a distortion, or an order of the orbitals or charges.", "The ground state's Fermi level lies about 0.3 eV below a gap of about 0.5 eV, with 2 holes between them for every 15 atoms.", "The moments vanish in a run with spin–orbit coupling, so the magnetic order that is given may exist only without it."]}, "run_times": {"this_property": ["Our DFT code, r²SCAN single point with density of states, 2 runs (15 atoms, 245 k-points, 1,690-point k-mesh for the density of states, spin-polarised): 44 to 47 s each on 16 vCPUs (AMD EPYC).", "Of these, the runs added for the analysis of the shells (methods run: r²SCAN) used 13 vCPU-minutes.", "Of these, the runs added for the analysis of the Fermi level (methods run: r²SCAN) used 12 vCPU-minutes.", "A calculation may also rest on runs that weren't added for it."]}}